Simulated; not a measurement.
{"formula": "SrCaGaGeN", "space_group": "P2_1/m", "property": "Seebeck coefficient against doping and temperature", "of": {"carriers": "holes"}, "method": {"name": "Boltzmann equation at a constant relaxation time, on HSE06's bands with spin–orbit coupling, as our own script fitted them to its levels and r²SCAN's", "program": "The DFT code and BoltzTraP2 26.3.1", "known_error": "In our tests on 16 doped crystals with gaps under 1 eV in r²SCAN, it missed 66 measured coefficients by 20 μV/K in the median, and nine in ten by under 70."}, "notes": ["BoltzTraP2 interpolated the bands from 592 k-points that symmetry leaves distinct, and misses further points near the edges by about 1 meV.", "The undoped values hang on the gap, and the coefficient above all on the assumption that electrons and holes have the same relaxation time. At 300 K they hold only for a perfect crystal, since a real one's defects can outnumber so few carriers.", "Each mass is that of one parabolic band with as many holes and the same conductivity or Seebeck coefficient. Those are of the holes alone, and count the undoped crystal's own among them.", "While one sign of carrier conducts, the coefficient depends on how the relaxation time changes with energy, and not on its length. The second set of values has scattering in proportion to the density of states, which in doped crystals missed measurements by more, nearly always falling short, and sometimes had the wrong sign.", "The highest power factor is sought among the dopings of 10¹⁷ to 10²¹ per cm³ that give the coefficient the carriers' own sign, and leave the Fermi level within 0.5 eV of the gap.", "Doping only moves the Fermi level in the static crystal's bands, which is crude at 10²¹ per cm³. Phonon drag and polarons are left out, and whether the crystal can be so doped or so heated isn't calculated."], "caution": "Some of these results are doubtful; see the notes after them.", "values": {"net_doping_per_cm3": [1e+18, 1e+19, 1e+20, 1e+21], "seebeck_coefficient_microvolt_per_K": {"300 K": [404, 215, 77, null], "600 K": [399, 310, 142, null], "900 K": [199, 294, 187, 54]}, "seebeck_coefficient_with_scattering_by_density_of_states_microvolt_per_K": {"300 K": [346, 163, 37, null], "600 K": [403, 245, 84, null], "900 K": [296, 273, 126, 14]}, "seebeck_coefficient_by_axis_microvolt_per_K": {"best conducting": {"300 K": [405, 216, 78, null], "600 K": [433, 312, 144, null], "900 K": [269, 318, 190, 55]}, "second": {"300 K": [402, 212, 72, null], "600 K": [174, 296, 127, null], "900 K": [-185, 134, 160, 28]}, "third": {"300 K": [394, 204, 57, null], "600 K": [158, 271, 100, null], "900 K": [-55, 60, 125, -5]}}, "conductivity_over_relaxation_time_1e18_per_ohm_m_s": {"300 K": [0.13, 1.3, 12, null], "600 K": [0.16, 1.2, 11, null], "900 K": [0.85, 1.5, 11, 78]}, "conductivity_over_relaxation_time_by_axis_1e18_per_ohm_m_s": {"best conducting": {"300 K": [0.35, 3.4, 32, null], "600 K": [0.43, 3.2, 31, null], "900 K": [2.1, 3.9, 29, 220]}, "second": {"300 K": [0.028, 0.27, 2.4, null], "600 K": [0.04, 0.25, 2.2, null], "900 K": [0.29, 0.32, 1.9, 7.5]}, "third": {"300 K": [0.016, 0.16, 1.2, null], "600 K": [0.024, 0.13, 1.0, null], "900 K": [0.15, 0.18, 0.81, 1.7]}}, "undoped_seebeck_coefficient_microvolt_per_K": {"300 K": 414, "600 K": 228, "900 K": 174}, "undoped_seebeck_coefficient_with_scattering_by_density_of_states_microvolt_per_K": {"300 K": 791, "600 K": 415, "900 K": 294}, "undoped_seebeck_coefficient_by_axis_microvolt_per_K": {"best conducting": {"300 K": 594, "600 K": 334, "900 K": 252}, "second": {"300 K": -453, "600 K": -287, "900 K": -223}, "third": {"300 K": 105, "600 K": -31, "900 K": -76}}, "undoped_conductivity_over_relaxation_time_1e18_per_ohm_m_s": {"300 K": 0.00031, "600 K": 0.096, "900 K": 0.81}, "undoped_conductivity_over_relaxation_time_by_axis_1e18_per_ohm_m_s": {"best conducting": {"300 K": 0.00074, "600 K": 0.23, "900 K": 2.0}, "second": {"300 K": 0.00013, "600 K": 0.038, "900 K": 0.3}, "third": {"300 K": 6.2e-05, "600 K": 0.019, "900 K": 0.15}}, "undoped_carriers_of_each_sign_per_cm3": {"300 K": 1800000000000000.0, "600 K": 5.8e+17, "900 K": 5.4e+18}, "fermi_level_below_the_valence_band_top_eV": {"300 K": [-0.05, 0.01, 0.14, null], "600 K": [-0.16, -0.05, 0.12, null], "900 K": [-0.17, -0.11, 0.08, 0.5]}, "conductivity_mass_in_electron_masses": {"300 K": [0.22, 0.22, 0.24, null], "600 K": [0.23, 0.23, 0.25, null], "900 K": [0.25, 0.25, 0.26, 0.36]}, "seebeck_mass_in_electron_masses": {"300 K": [0.5, 0.51, 0.57, null], "600 K": [0.55, 0.56, 0.61, null], "900 K": [0.59, 0.59, 0.62, 0.6]}, "highest_power_factor_over_relaxation_time_1e10_W_per_m_K2_s": {"300 K": 7.2, "600 K": 23, "900 K": 40}, "doping_at_that_power_factor_per_cm3": {"300 K": 5e+19, "600 K": 2e+20, "900 K": 2e+20}, "seebeck_coefficient_at_that_power_factor_microvolt_per_K": {"300 K": 112, "600 K": 114, "900 K": 141}, "gap_of_these_bands_eV": 0.49}, "structure": {"cell": {"a": 6.769, "b": 3.995, "c": 8.494, "beta": 108.36}, "sites": [["Sr", "2e", 0.1914, 0.25, 0.3765], ["Ca", "2e", 0.1876, 0.25, 0.9669], ["Ga", "2e", 0.5345, 0.25, 0.7734], ["Ge", "2e", 0.6795, 0.25, 0.2882], ["N", "2e", 0.8276, 0.25, 0.8421]], "relaxed_in": "r²SCAN", "starting_structure": "a calculated one from the Open Quantum Materials Database"}, "ground_state": {"method": "r²SCAN", "program": "dft", "energy_above_hull_meV_per_atom": 0, "magnetic_order": "none"}, "notes_on_the_results": {"notes": ["The bands are r²SCAN's, corrected by a fit to HSE06's own levels at 42 k-points. Near the edges the fit misses a point that is left out of it by about 2 meV, on average.", "The bands have a gap of 0.49 eV, against a gap of 0.20 eV in r²SCAN with spin–orbit coupling. HSE06 was made self-consistent on a thin k-mesh, which can widen a narrow gap by about 0.05 eV.", "Within 0.3 eV of their top, the valence bands have maxima at Γ (one valley).", "The undoped crystal's own electrons and holes change the coefficient by 10 μV/K or more up to 10¹⁸ per cm³ at 600 K and up to 10¹⁹ at 900 K, and the second set's often at heavier doping and lower temperature too. Those values hang on the gap, and on giving electrons and holes the same relaxation time.", "A null Seebeck coefficient at one doping is where the Fermi level would lie over 0.5 eV beyond the gap, which wasn't calculated.", "The values without an axis are for grains of all orientations side by side. In so low a symmetry the axes are the conductivity's principal ones, which are found anew at each doping and temperature. It can conduct under 5% as well along the second and along the third as it does at best, so the coefficient there is of little use, and a few carriers of the other sign can set it.", "The remaining notes are on the crystal's structure and ground state.", "In r²SCAN, a gap as narrow as this crystal's is often half the real one, or less."]}, "run_times": {"this_property": ["r²SCAN+SOC single point with band energies, 8 runs (10 atoms, 96 k-points): from 13 s (bands at 8 k-points) to 36 s (bands at 100 k-points) on 16 vCPUs (AMD EPYC), summing to 3.5 min.", "Gaussian-process model of a hybrid's correction to the bands, 3 runs: 2 s each on 4 vCPUs (AMD EPYC), summing to 6 s.", "HSE06+SOC single point with band energies, 2 runs (10 atoms, 18 k-points, light settings): 71 s (bands at 15 k-points) and 80 s (bands at 19 k-points) on 16 vCPUs (AMD EPYC).", "BoltzTraP2, band interpolation and Boltzmann transport (10 atoms, 6 bands, 592 irreducible k-points): 23 s on 4 vCPUs (AMD EPYC).", "BoltzTraP2, band interpolation and search for valleys (10 atoms, 6 bands, 592 irreducible k-points): 22 s on 4 vCPUs (AMD EPYC).", "Together these used 1.7 vCPU-hours."]}}